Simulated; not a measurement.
{"formula": "Cu2AsO4", "space_group": "I4_1/amd", "property": "electric field gradients and quadrupole couplings", "method": {"name": "r²SCAN+U (U = 3 eV on Cu)", "program": "dft", "known_error": "In our tests on 74 crystals, none a known magnet or with a U, 83 quadrupole couplings lay typically 10% from the measured ones, but small ones can be far off, and in four salts with nearly degenerate d orbitals Fe's Mössbauer splittings were mostly 1.6 to 3 times too large."}, "notes": ["The gradients are for atoms at rest. Vzz is the tensor's principal value of largest size. A coupling is the size of eQVzz/h, for the isotope's tabulated quadrupole moment Q (Stone, IAEA, INDC(NDS)-0833, 2021).", "The gradients are those of the magnetic state, whose order, uneven filling of the orbitals or slight distortion can give a site a gradient or an asymmetry that the structure's symmetry forbids. Where it makes a site's atoms differ, the largest is given. An NQR line leaves out the hyperfine field of that order, which would split it.", "The remaining notes are on the crystal's structure and ground state.", "r²SCAN+U can choose the wrong magnetic order, or give one to a crystal that really has none."], "caution": "Some of these results are doubtful; see the notes after them.", "values": {"sites": {"Cu": {"Vzz_1e21_V_per_m2": 2.52, "asymmetry": 0.65, "Vzz_axis": "at 49° to its shortest bond (to O)", "isotope": "63Cu", "quadrupole_coupling_size_MHz": 13.4, "highest_NQR_line_MHz": 7.16}, "As": {"Vzz_1e21_V_per_m2": 0.81, "asymmetry": 0.0, "isotope": "75As", "quadrupole_coupling_size_MHz": 6.08, "highest_NQR_line_MHz": 3.04}, "O": {"Vzz_1e21_V_per_m2": 14.5, "asymmetry": 0.31, "isotope": "17O", "quadrupole_coupling_size_MHz": 8.95, "highest_NQR_line_MHz": 2.64}}}, "structure": {"origin_choice": 2, "cell": {"a": 5.662, "c": 9.699}, "sites": [["Cu", "8c", 0, 0, 0], ["As", "4b", 0, 0.25, 0.375], ["O", "16h", 0, -0.0023, 0.7257]], "relaxed_in": "r²SCAN+U (U = 3 eV on Cu)", "starting_structure": "a calculated one from the Open Quantum Materials Database"}, "ground_state": {"method": "r²SCAN+U", "program": "dft", "energy_above_hull_meV_per_atom": 59, "magnetic_order": "ferromagnetic", "kind_of_order_is_decided_in_this_method": false}, "notes_on_the_results": {"notes": ["By Löwdin's projections, Cu's d orbitals hold 9.56 electrons, and dxy + dx²−y² − (dxz + dyz)/2 − dz² is +0.08, with z along the axis of Vzz. These counts move charge from anions to cations, so they compare only between sites with like neighbours, and to about 0.03 electron. A positive imbalance makes Vzz more positive, but uneven p orbitals, which aren't counted, often outweigh it.", "At As and O, a coarser mesh of k-points may change the gradient by up to a quarter, or by 0.04 × 10²¹ V/m² where it is small.", "The remaining notes are on the crystal's structure and ground state.", "Another structure of this formula, one built by analogy with a form of Cu₂PO₄, in space group P-1, lies 31 meV per atom below the crystal.", "The magnetic order is undecided, since the lowest states are too close to rank with confidence.", "The electrons with a U may settle in several states, and this is the lowest that a search found in this cell.", "The crystal comes out as a metal with its U, which suits insulators: a U favours moments, and an order of charges or orbitals that would open a gap can be missed."]}, "run_times": {"this_property": ["r²SCAN+U single point with electric field gradients, 2 runs (14 atoms, spin-polarised): 28 s (600 k-points) and 46 s (11×11×11 k-mesh) on 16 vCPUs (Intel Xeon).", "r²SCAN+U single point (14 atoms, 600 k-points, spin-polarised): 34 s on 16 vCPUs (Intel Xeon).", "Together these used 29 vCPU-minutes."]}}